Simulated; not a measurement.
{"formula": "BaCrO4", "space_group": "Pnma", "property": "relaxed structure and ground state", "method": {"name": "rVV10", "program": "VASP 6.6.1", "in_general": "The crystal is relaxed with density functional theory in VASP, a plane-wave PAW code, using rVV10, a nonlocal van der Waals functional, with spin. DFT starts from a learned potential's guess (PET-MAD or PET-OMat) where that lies near the starting structure, and from the starting structure too where the guess goes far. A few collinear magnetic orders are tried wherever a moment survives, and the relaxation keeps the starting symmetry unless such an order lowers it. All this is at 0 K, for perfectly ordered crystals, without zero-point energy, spin–orbit coupling or a Hubbard U. VASP gives the energies, forces and stresses, and our own optimiser moves the atoms and the cell, with the stress corrected for the finite cutoff."}, "structure": {"cell": {"a": 9.134, "b": 5.557, "c": 7.349}, "sites": [["Ba", "4c", 0.1829, 0.25, 0.157], ["Cr", "4c", 0.0591, 0.25, 0.6931], ["O", "4c", 0.1876, 0.25, 0.5336], ["O", "4c", 0.3911, 0.25, 0.8913], ["O", "8d", 0.0813, 0.0069, 0.8237]], "relaxed_in": "rVV10", "starting_structure": "a calculated one from the Materials Project", "before_relaxation": {"space_group": "Pnma", "cell": {"a": 9.153, "b": 5.537, "c": 7.364}, "sites": [["Ba", "4c", 0.1839, 0.25, 0.1549], ["Cr", "4c", 0.0573, 0.25, 0.6943], ["O", "4c", 0.1804, 0.25, 0.5324], ["O", "4c", 0.3895, 0.25, 0.8832], ["O", "8d", 0.0817, 0.0083, 0.8226]]}}, "values": {"volume_Å3_per_atom": 15.54, "density_g_per_cm3": 4.51, "formation_energy_eV_per_atom": -2.627, "band_gap_eV": 2.74, "least_direct_gap_eV": 2.76, "magnetic_order": "none"}, "notes_on_the_results": {"notes": ["Relaxed BaCrO₄: space group Pnma, 24 atoms in the primitive cell, 15.54 Å³ per atom, 4.51 g/cm³", "Neighbours: Ba has 12 O at 2.73 to 3.34 Å. Cr has 4 O (2 at 1.66 and 2 at 1.67 Å) [CrO₄ tetrahedron]. O1 has 1 Cr at 1.66 Å and 3 Ba (1 at 2.77 and 2 at 3.15 Å). O2 has 1 Cr at 1.66 Å and 3 Ba (1 at 2.73 and 2 at 3.34 Å). O3 has 1 Cr at 1.67 Å and 3 Ba (1 at 2.81, 1 at 2.86 and 1 at 2.95 Å). The shortest Ba–Cr distance is 3.59 Å.", "Formation energy: −2.627 eV per atom, from bcc Ba (space group Im-3m), antiferromagnetic bcc Cr (space group Im-3m) and O₂ molecules.", "Magnetism: no moments survive from a start with parallel spins.", "Band gap (rVV10): 2.74 eV, indirect, from the zone-boundary point k = (0.5, 0, 0.5) to Γ. The least direct gap is 2.76 eV, at Γ. Here k is in the reciprocal axes of the conventional cell."]}, "run_times": {"this_calculation": ["VASP, rVV10 single point, 2 runs (24 atoms): 2.8 min (18 k-points, spin-polarised, light settings) and 3.1 min (60 k-points) on 32 vCPUs (AMD EPYC).", "The learned potential PET-OMat, finite-difference Hessian to precondition DFT's relaxation (24 atoms): 11 s on 4 vCPUs (AMD EPYC).", "VASP, rVV10 relaxation (24 atoms, 18 k-points, 4 steps): 5.5 min on 32 vCPUs (AMD EPYC).", "VASP, rVV10 single point with band energies (24 atoms, 24 k-points, bands at 94 k-points): 7.5 min on 32 vCPUs (AMD EPYC).", "Together these used 10 vCPU-hours."]}}